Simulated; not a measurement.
{"step": "Al(CH3)3* → Al(CH3)2* + CH3*", "face": "RuAl(100)", "about": "Part of a network of reactions for the thermal atomic layer deposition of RuAl on itself. The slab was cut from the crystal at rev-vdW-DF2's lattice (a = 2.993 Å), and is 8.8 Å thick, with its lowest 57% of atoms held and Al outermost. In rev-vdW-DF2 it had the lowest surface energy of 8 endings of 5 low-index faces that aren't polar, each in its smallest cell, at chemical potentials midway between those of the film's equilibria with its two neighbouring solids. In rev-vdW-DF2's tests of this slab with Cl, CO and an adatom, a finer k-mesh than the energies' moved an energy of adsorption by up to 0.02 eV (0.9%), a wider cell (where the site was the same) by 0.02 eV (0.9%), and more held layers by 0.02 eV (1.2%), where the percentages are of those energies' mean size.", "method": "Plane-wave PAW DFT in our DFT code. rev-vdW-DF2 made the structures and vibrations, from starts that learned potentials proposed, and r²SCAN+rVV10, optB88-vdW and RPBE are single points on those structures. optB88-vdW is close kin to rev-vdW-DF2, so their agreement shows little, and RPBE has no dispersion, so it binds large fragments too weakly. A star marks what is adsorbed. Each fragment is alone in its cell on a clean face, where a film that grows is crowded and rough. Energies are electronic, with no zero-point energy unless they say so. The slab is Al48Ru36, with its lowest 48 atoms held, in a cell of 1.07 nm² by 27.5 Å, with a dipole correction. Its k-mesh is 2×2 shifted for structures and 3×3 for energies, which are extrapolated from a Gaussian smearing of 0.2 eV. Each energy had a search for lower electronic states. rev-vdW-DF2's also tested for a magnet, and the other methods have spin only where it found one. Wavenumbers are with the slab held still, so by the reduced mass the stretch of a bond to one of its atoms is too low, by up to about half where that atom is much the lighter. Reactants and products are each at their lowest found, and apart, from runs that aren't among those timed here. For a metal complex that any cycle doses, a whole silane, H2, O2, O3 and N2O, that is only among the forms in which it lands from the gas. Free molecules and solids were relaxed in rev-vdW-DF2 too, in cells and meshes of their own, and each method has one cutoff for them and the slab. Atoms count as bonded within 1.22 times the sum of their covalent radii plus 0.1 Å, and hollows of different stacking aren't told apart.", "search": "The learned potential PET-MAD began 18 scans and 40 guesses with the bonds half made, and refined the lowest, which it also tried at 24 other places. Another learned potential climbed from 32 copies of the lowest tops. DFT tried 2 of the lowest paths, and a lower one may exist. Moves between sites and conformers are taken to be faster than the step. One calculator jumped between all these structures, which is the likely cause of any warning on its trajectory's energy.", "known_errors": ["Against 15 barriers of small molecules on Ru, Rh, Ir and NiAl, derived from measurements (three are those of functionals that match molecular beams, one of them RPBE), the mean absolute error was 0.41 eV (46% of the mean size) in rev-vdW-DF2, 0.50 (55%) in r²SCAN+rVV10, 0.35 (39%) in optB88-vdW and 0.16 (18%) in RPBE. On average rev-vdW-DF2 put the 7 from the gas 0.56 eV (77%) too low, the 5 splittings on the surface 0.29 eV (31%) too low and the 3 recombinations 0.28 eV (22%) too high. In rev-vdW-DF2, 29 differences between them of over 0.2 eV (0.87 on average) were 58% off, and 86% had the right sign. So rev-vdW-DF2 missed our pass mark (0.2 eV and 25%, with differences under 50% off and 85% right in sign). RPBE met it. Trends between faces are barely tested. No measured case had a halogen, a precursor or a large ligand, or was on Mo or a silicide.", "In all 26 whole reactions that were checked against tabulated enthalpies (of metal halides, carbonyls and RuO₄), all four methods put the way from the gaseous precursor to the film too far uphill, by a mean 1.6 to 1.9 eV a molecule (47% to 57% of the mean size). Their spread doesn't show this error, and how it's shared among the steps is unknown.", "A random 162 steps were searched again on PET-MAD alone, about three times as hard and from another seed. In rev-vdW-DF2 its top was over 0.1 eV lower (about 14% of a typical barrier) in 24, and that much higher in 11. Only 10 of the lower ones were converged saddles that lead to the products, and those were at most 0.5 eV lower.", "As a test of the program alone, VASP made r²SCAN+rVV10 single points on the same structures for 1099 steps of smaller fragments without spin. Its barriers differed from our DFT code's by a mean 0.004 eV (0.6% of their mean size), and by at most 0.03."], "outcome": "The top is a saddle that was converged on DFT's forces, with a negative curvature along its mode. DFT relaxations from its two sides gave the structures before and after it. Those could stop at 0.05 eV/Å, so either may be a shelf and no true minimum.", "top_above_the_reactants_eV": {"rev-vdW-DF2": 0.95, "r²SCAN+rVV10": 1.13, "optB88-vdW": 0.91, "RPBE": 0.85, "range": "0.28 eV, 29% of their mean size (0.22 eV without RPBE)"}, "top_above_the_free_molecule_eV": {"rev-vdW-DF2": -0.54, "r²SCAN+rVV10": -0.58, "optB88-vdW": -0.56, "RPBE": 0.3, "range": "0.88 eV, 178% of their mean size (0.04 eV without RPBE)", "signs": "differ, but only by RPBE's"}, "reaction_energy_eV": {"rev-vdW-DF2": 0.43, "r²SCAN+rVV10": 0.63, "optB88-vdW": 0.37, "RPBE": 0.24, "range": "0.39 eV, 93% of their mean size (0.26 eV without RPBE)", "signs": "agree"}, "rates": {"about": "By transition-state theory, at kT/h over the highest in free energy of the top and the two sides, with no tunnelling, diffusion or count of equivalent paths. Where two fragments meet, a constant is per site, and is to be multiplied by both coverages. The adsorbate's atoms vibrate harmonically on a rigid slab, with imaginary modes and those under 50 cm⁻¹ raised to that, which understates the entropy of what is loosely bound.", "°C": [200, 300, 400], "forward": {"rev-vdW-DF2_zero_point_change_to_the_top_eV": -0.06, "rev-vdW-DF2_prefactor_over_the_top_at_300_°C_per_s": "1.7e+13", "log10_rate_constant_per_s": {"rev-vdW-DF2": [3.7, 5.4, 6.6], "r²SCAN+rVV10": [1.8, 3.8, 5.3], "optB88-vdW": [4.1, 5.8, 6.9], "RPBE": [4.7, 6.3, 7.3], "range": [2.9, 2.5, 2.0], "range_without_RPBE": [2.3, 2.0, 1.6]}}, "backward": {"rev-vdW-DF2_zero_point_change_to_the_top_eV": -0.03, "rev-vdW-DF2_prefactor_over_the_top_at_300_°C_per_s": "7.6e+11", "log10_rate_constant_per_s": {"rev-vdW-DF2": [6.7, 7.6, 8.3], "r²SCAN+rVV10": [6.9, 7.8, 8.4], "optB88-vdW": [6.5, 7.4, 8.1], "RPBE": [5.6, 6.7, 7.5], "range": [1.3, 1.1, 0.9], "range_without_RPBE": [0.4, 0.4, 0.3]}}, "from_the_gas": {"about": "Of an ideal gas that is trapped at every collision, and then either leaves or takes this step, on 15 sites a nm².", "collisions_per_site_and_s_at_10_Pa": [9500.0, 8600.0, 8000.0], "log10_chance_per_collision": {"rev-vdW-DF2": [-0.3, -1.0, -1.5], "r²SCAN+rVV10": [-0.1, -0.7, -1.2], "optB88-vdW": [-0.2, -0.8, -1.3], "RPBE": [-9.0, -8.3, -7.8], "range": [8.9, 7.6, 6.6], "range_without_RPBE": [0.2, 0.3, 0.3]}}}, "in_rev-vdW-DF2": {"apart": {"Al(CH3)3*": "Al to 4 Al and 1 Ru; C to 1 Al (×2)", "Al(CH3)2*": "Al to 4 Al and 1 Ru; C to 1 Al", "CH3*": "C to 1 Al"}, "along_the_path": {"before": {"eV_against_the_top_on_the_structures_mesh": -0.94, "parting_Al1–C10_Å": 2.15, "bonded": "Al to 4 Al and 1 Ru; C to 1 Al (×2)"}, "top": {"eV_against_the_top_on_the_structures_mesh": 0.0, "parting_Al1–C10_Å": 3.68, "bonded": "Al to 4 Al and 1 Ru; C to 1 Al; C to 2 Al"}, "after": {"eV_against_the_top_on_the_structures_mesh": -0.53, "parting_Al1–C10_Å": 4.88, "bonded": "Al to 4 Al and 1 Ru; C to 1 Al (×2)"}}, "at_the_top": {"bonds_to_the_slab_Å": {"Al1–Ru(s)": [2.45], "Al1–Al(s)": [2.6, 2.81, 2.89, 3.01], "C2–Al(s)": [2.35], "C10–Al(s)": [2.24, 2.34]}, "own_bonds_Å": {"Al1–C2": 2.09, "Al1–C6": 1.98}, "bader_charge_e": -0.44, "bader_charges_e": {"Al1": 1.97, "C2": -0.85, "C6": -0.7, "C10": -0.79}, "work_function_eV": {"clean": 3.36, "with_it": 3.39}, "d_band_centre_of_the_bonded_atoms_when_clean_eV": -1.24, "largest_move_of_a_slab_atom_Å": 0.54, "wavenumbers_cm-1": "222i 64 82 112 114 134 162 181 192 215 219 277 321 366 460 525 586 596 611 622 674 1151 1174 1204 1369 1372 1378 1388 1395 1396 2849 2890 2891 2917 2941 2978 2984 2990 2993", "structure_Å": "Al1 0.00 0.00 1.72; C2 -0.42 1.88 2.55; H3 -0.65 2.92 2.25; H4 -1.29 1.58 3.17; H5 0.46 1.97 3.20; C6 0.33 -1.10 3.33; H7 1.21 -0.73 3.88; H8 0.52 -2.17 3.09; H9 -0.53 -1.07 4.02; C10 -3.08 -2.00 2.03; H11 -3.21 -0.98 2.44; H12 -4.02 -2.47 2.37; H13 -2.25 -2.49 2.57; Ru(s) -0.04 -0.21 -0.72; Al(s) -0.45 2.06 0.20; Al(s) -2.30 -0.80 0.17; Al(s) 0.42 -2.45 0.02; Al(s) 2.24 0.24 0.04; Al(s) -3.66 -3.00 0.11"}}, "run_times": ["a search for a fragment's poses with the learned potential PET-MAD (97 atoms): 335 s on 16 vCPUs (AMD EPYC).", "a search for a step's saddles with the learned potential PET-MAD (97 atoms): 1,321 s on 16 vCPUs (AMD EPYC).", "rev-vdW-DF2 search for a saddle and its ends in our DFT code, with the learned potential PET-MAD choosing the steps (97 atoms): 523 s on 16 vCPUs (AMD EPYC).", "rev-vdW-DF2 relaxation of a slab in our DFT code (84 atoms): 28 s on 16 vCPUs (AMD EPYC).", "rev-vdW-DF2 single point on a slab in our DFT code, with a search for lower electronic states, 3 runs (84 to 97 atoms): 16 to 222 s each on 16 vCPUs (AMD EPYC).", "r²SCAN+rVV10 single point on a slab in our DFT code, with a search for lower electronic states, 2 runs (84 to 97 atoms): 105 to 137 s each on 16 vCPUs (AMD EPYC).", "optB88-vdW single point on a slab in our DFT code, with a search for lower electronic states, 2 runs (84 to 97 atoms): 30 to 43 s each on 16 vCPUs (AMD EPYC).", "RPBE single point on a slab in our DFT code, with a search for lower electronic states, 2 runs (84 to 97 atoms): 25 to 28 s each on 16 vCPUs (AMD EPYC).", "searches for saddles and their ends with a learned potential, and not DFT (97 atoms): 26 s on one shared H100.", "rev-vdW-DF2 force constants of an adsorbate by finite differences in our DFT code, 3 runs (97 atoms): 237 to 388 s each on 16 vCPUs (AMD EPYC)."]}